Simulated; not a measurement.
{"formula": "MnNi15Al4", "space_group": "P4/mmm", "property": "plasma frequency and Fermi velocity", "method": {"name": "r²SCAN", "program": "The DFT code and BoltzTraP2 26.3.1", "known_error": "In our tests on 28 metals, its plasma frequencies missed the measured ones by 13% in the median and were mostly too high, most of all in the magnets Fe and FeSn, at 1.7 and 2.6 times the measured."}, "notes": ["BoltzTraP2 interpolated the bands from 1600 irreducible k-points. The sums over the Fermi surface are at 300 K, without spin–orbit coupling. The plasma frequency is Drude's, unscreened. All electrons are taken to have one mean free path λ, which isn't calculated. Correlations that make electrons heavier are left out.", "These are the figures of the magnetic order that is given, and can change much with that order.", "The remaining notes are on the crystal's structure and ground state.", "r²SCAN can give a metal moments that are too large, or that the real one lacks, and can choose the wrong order."], "structure": {"cell": {"a": 3.536, "c": 17.613}, "sites": [["Mn", "1a", 0, 0, 0], ["Ni", "1c", 0.5, 0.5, 0], ["Ni", "2e", 0, 0.5, 0.5], ["Ni", "2h", 0.5, 0.5, 0.2012], ["Ni", "2h", 0.5, 0.5, 0.4003], ["Ni", "4i", 0, 0.5, 0.1011], ["Ni", "4i", 0, 0.5, 0.3004], ["Al", "2g", 0, 0, 0.2008], ["Al", "2g", 0, 0, 0.4002]], "relaxed_in": "r²SCAN", "starting_structure": "a calculated one from the Alexandria database"}, "values": {"plasma_frequency_eV": 3.61, "rms_fermi_velocity_1e5_m_per_s": 3.29, "resistivity_times_mean_free_path_1e-16_ohm_m2": 13.9, "lowest_plasma_frequency_eV": 2.83, "highest_plasma_frequency_eV": 3.94, "resistivity_times_mean_free_path_along_best_axis_1e-16_ohm_m2": 11.7, "resistivity_times_mean_free_path_along_worst_axis_1e-16_ohm_m2": 22.2, "spin_polarisation_of_current_percent": 10}, "ground_state": {"method": "r²SCAN", "program": "dft", "energy_above_hull_meV_per_atom": 5, "magnetic_order": "ferromagnetic"}, "notes_on_the_results": {"notes": ["The plasma frequency is 3.94 eV in the ab plane and 2.83 along c, with a root mean square of 3.61.", "The resistivity times λ is 11.7 × 10⁻¹⁶ Ω m² in the ab plane and 22.2 along c, with a harmonic mean of 13.9.", "The mean plasma frequency is 2.67 eV for the majority spin and 2.42 eV for the minority spin, which add in squares. In these sums the two spins have 0.14 and 0.36 states per eV and atom, with root-mean-square velocities of 4.62 and 2.61 × 10⁵ m/s. With one relaxation time, the current's spin polarisation is 10%, in favour of the majority spin."]}, "run_times": {"this_property": ["r²SCAN single point with band energies, 22 runs (20 atoms, 1,014 k-points, spin-polarised): from 35 s (bands at 45 k-points) to 4.2 min (bands at 160 k-points) on 16 vCPUs, summing to 32 min.", "BoltzTraP2, band interpolation and Boltzmann transport, 5 runs (20 atoms): from 11 s (34 bands, 45 irreducible k-points) to 50 s (37 bands, 1,600 irreducible k-points) on 4 vCPUs (AMD EPYC), summing to 1.8 min.", "Together these used 8.6 vCPU-hours."]}}